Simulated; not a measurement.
{"formula": "In6S7", "space_group": "P2_1/m", "property": "lattice thermal conductivity", "of": {"temperature_K": 600}, "method": {"name": "the phonons' Boltzmann equation with three-phonon, four-phonon and isotope scattering, and wave-like tunnelling between branches, on forces from r²SCAN", "program": "The DFT code, phono3py 4.13 and FourPhonon 1.3, with our own scripts for the force constants", "known_error": "In our tests near 300 K, some in PBEsol, crystals that were too anharmonic for this method or had imaginary modes came out at 0.3 to 4 times the measured value."}, "notes": ["An element's sites are numbered in the order in which the structure lists them.", "Wavevectors q are in the reciprocal axes of the conventional cell."], "caution": "Some of these results are doubtful; see the notes after them.", "values": {"conductivity_W_per_m_K": null}, "structure": {"cell": {"a": 9.168, "b": 3.906, "c": 17.39, "beta": 101.98}, "sites": [["In", "2e", 0.0239, 0.25, 0.1035], ["In", "2e", 0.0711, 0.25, 0.6238], ["In", "2e", 0.327, 0.25, 0.9689], ["In", "2e", 0.4719, 0.25, 0.7768], ["In", "2e", 0.6442, 0.25, 0.4531], ["In", "2e", 0.8172, 0.25, 0.6875], ["S", "2e", 0.1163, 0.25, 0.8485], ["S", "2e", 0.1671, 0.25, 0.4971], ["S", "2e", 0.2381, 0.25, 0.2286], ["S", "2e", 0.537, 0.25, 0.0894], ["S", "2e", 0.5583, 0.25, 0.5898], ["S", "2e", 0.7511, 0.25, 0.324], ["S", "2e", 0.8313, 0.25, 0.9675]], "relaxed_in": "r²SCAN", "starting_structure": "a measured one from the Crystallography Open Database"}, "ground_state": {"method": "r²SCAN", "program": "dft", "energy_above_hull_meV_per_atom": 23, "magnetic_order": "none"}, "notes_on_the_results": {"notes": ["The conductivity isn't settled, since at 600 K the calculated widths of its phonons are on average 13.9% of their frequencies, and we trust this perturbation theory only up to 8%. The fitted force constants give no imaginary phonon.", "The solution itself came to 0.49 W/(m K), as a mean over directions. That and the figures below may be far off, and count as no values. In our tests, crystals that were too anharmonic mostly came out at 0.4 to 0.9 times their measured conductivities, but CuI at 4 times. The force constants were fitted to the forces in 70 randomly displaced supercells, with Born charges found by perturbation theory with r²SCAN.", "By direction, the solution came to 0.47 W/(m K) along a, 0.63 along b and 0.37 along c.", "The heat capacity is 1.74 MJ/(m³ K). In displacements as large as classical thermal motion's, the cubic forces are 27% of the harmonic ones. The strongest bonds set that figure, which says little of a loosely held atom. Over all the modes, most of which carry little heat, the phonons' widths are on average 13.9% of their frequencies. Four-phonon collisions make 26% of the scattering of those that carry the heat.", "Half of the heat is carried by phonons below 42 cm⁻¹, and nine tenths below 190, in a spectrum that reaches 315. Half is carried by free paths of over 1.2 nm, in modes that hold 2.5% of the heat capacity. Half is carried by phonons that are faster than 1.3 km/s, and half by those that live longer than 0.95 ps. These medians follow whichever modes still carry the heat, so more scattering can raise them.", "By frequency, in steps of 25 cm⁻¹ from zero, the shares of the heat are 31, 26, 14, 9, 5, 3, 1, 2, 3 and 2%, with 4% above 250. By branch, counted from the lowest at each wavevector, the first 6 carry 16, 14, 4, 4, 6 and 3%, and the other 72 together 52%.", "These are the 8 modes with the largest shares of the heat on this mesh of 225 wavevectors, each with its number of equivalent wavevectors, its frequency, speed and lifetime, and their joint share: branch 5 at q = (0, 0, 1/3), ×2, 22 cm⁻¹, 2.7 km/s, 7.4 ps, 4.0%; branch 1 at q = (1/5, 0, −1/3), ×2, 17 cm⁻¹, 1.7 km/s, 13 ps, 2.8%; branch 1 at q = (0, 0, 1/3), ×2, 10 cm⁻¹, 1.5 km/s, 18 ps, 2.7%; branch 2 at q = (1/5, 1/15, 0), ×4, 20 cm⁻¹, 1.9 km/s, 5.5 ps, 2.5%; branch 2 at q = (0, 1/15, 0), ×2, 13 cm⁻¹, 2.2 km/s, 8.2 ps, 2.4%; branch 2 at q = (0, 1/15, 1/3), ×4, 18 cm⁻¹, 1.8 km/s, 5.6 ps, 2.2%; branch 2 at q = (1/5, 1/15, −1/3), ×4, 23 cm⁻¹, 1.8 km/s, 4.5 ps, 1.8%; branch 1 at q = (0, 1/15, 1/3), ×4, 16 cm⁻¹, 1.6 km/s, 5.5 ps, 1.6%. The modes nearest Γ also stand for the longer waves that the mesh misses, so their shares, and those of the lowest frequencies, depend on the mesh. The four-phonon rates are sampled at random, so the lifetime and share of a mode that is scattered mostly that way can be far off.", "It would be 17% higher without four-phonon scattering, the same with one isotope of each element, and 2% lower by relaxation times, which treat every collision as resisting the flow. Tunnelling between modes gives 65% of it, or 0.32 W/(m K), which is left out of the shares of the heat above. Our own correction for the longest sound waves, which phono3py's mesh samples poorly, gives 4% of the conductivity. In grains of 100 nm, whose walls scatter every phonon, it is 0.48 W/(m K), or 98% as much. Of the heat in those grains, tunnelling aside, half is carried below 44 cm⁻¹ and nine tenths below 195, and the lowest three branches carry 32%. With the bulk crystal's tunnelling, the conductivity within such a grain is 0.46 W/(m K) along a, 0.62 along b and 0.36 along c. Tunnelling isn't calculated again for the mean values without four-phonon scattering, with one isotope of each element and in grains, but is held at 0.32 W/(m K).", "By the fitted force constants, the lowest optical mode at Γ is 22 cm⁻¹, moving the atoms mostly along b, with 99% of its kinetic energy on In (96% on In4); and the lowest mode of the waves that double the cell, at q = (0, 0, 1/2), is 14 cm⁻¹, moving the atoms mostly along a, with 82% of its kinetic energy on In (21% on In2 and 21% on In4) and 18% on S. Under 40 cm⁻¹ the fit can be off by tens of cm⁻¹, and can hide a weak instability.", "At 600 K its phonons are strongly damped. Heat then also shifts their frequencies, which is left out, and can change the value by a third or more.", "A separate calculation of its harmonic spectrum, by frozen waves, found no imaginary mode at its own wavevectors.", "The remaining notes are on the crystal's structure and ground state.", "In r²SCAN, a gap as narrow as this crystal's is often half the real one, or less."]}, "run_times": {"this_property": ["Drawing of randomly displaced supercells: 3 s on 4 vCPUs (AMD EPYC).", "r²SCAN single point, 74 runs: from 33 s (104 atoms, 2×2×2 k-mesh) to 2.6 min (130 atoms, 12 k-points) on 16 vCPUs (AMD EPYC), summing to 1.7 h.", "r²SCAN DFPT permittivity and Born charges with their ground state (26 atoms, 72 k-points, further k-points of its own for the field's response): 3.6 min on 16 vCPUs (AMD EPYC).", "phono3py and FourPhonon, phonon Boltzmann transport with three-phonon scattering and randomly sampled four-phonon processes, after a fit of force constants to given forces (26 atoms, 225 three-phonon q-points): 11 min on 16 vCPUs (AMD EPYC).", "Together these used 31 vCPU-hours."]}}